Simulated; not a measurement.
{"formula": "C14H8Br2F2O2", "space_group": "P2_1/c", "property": "refractive index and optical absorption", "method": {"name": "r²SCAN+rVV10 by independent particles, moved to HSE06's gap, without excitons, local fields, phonons or spin–orbit coupling", "program": "dft", "known_error": "In our tests on three crystals of molecules or rare-gas atoms the refractive index was 6 to 9% too high, partly because their relaxed cells are denser than the measured ones."}, "notes": ["Local fields, which are strong in a molecule or a molecular ion, would lower the index most along its bonds, and can halve the birefringence, though they hardly changed a carbonate's.", "The onsets rest on HSE06's gap, which is too narrow in such crystals, and leave out excitons, which lower a real edge and so take back much of that error, or reverse it. In our two tests, that gap lay 0.3 and 0.4 eV above the measured edge of absorption.", "Coordinates of k are in the reciprocal axes of the conventional cell.", "The remaining notes are on the crystal's structure and ground state.", "In a crystal of molecules, the gap in r²SCAN+rVV10 was typically 35 to 45% narrower than by G₀W₀ in our tests."], "values": {"refractive_index_at_long_wavelengths": 1.78, "electronic_permittivity": 3.19, "refractive_index_at_589_nm": 1.83, "refractive_index_at_589_nm_by_polarisation": {"at 3° from a": 1.65, "along b": 1.85, "nearly perpendicular to the ab plane": 1.97}, "birefringence_at_long_wavelengths": 0.294, "birefringence_at_589_nm": 0.324, "abbe_number": 26, "onset_of_direct_absorption_at_1_per_μm_eV": 4.88, "onset_above_band_gap_eV": 0.0, "onset_of_direct_absorption_at_10_per_μm_eV": 5.06, "direct_absorption_at_589_nm_per_μm": 0, "efficiency_of_an_ideal_solar_cell_0.5_μm_thick_by_direct_absorption_percent": 0.0}, "structure": {"cell": {"a": 3.956, "b": 5.605, "c": 28.905, "beta": 92.19}, "sites": [["C", "4e", -0.0046, 0.1611, 0.0922], ["C", "4e", 0.0522, 0.5973, 0.3622], ["C", "4e", 0.0685, 0.246, 0.1731], ["C", "4e", 0.0982, 0.5573, 0.4856], ["C", "4e", 0.1593, 0.1298, 0.5808], ["C", "4e", 0.2333, 0.0445, 0.6618], ["C", "4e", 0.2799, 0.5197, 0.1161], ["H", "4e", 0.0334, 0.1979, 0.2088], ["H", "4e", 0.1817, 0.0669, 0.8542], ["H", "4e", 0.1962, 0.0817, 0.5451], ["H", "4e", 0.4093, 0.6831, 0.1075], ["O", "4e", 0.132, -0.0007, 0.9412], ["Br", "4e", 0.4011, 0.6574, 0.2103], ["F", "4e", 0.297, 0.7363, 0.5015]], "relaxed_in": "r²SCAN+rVV10", "starting_structure": "a measured one from the Crystallography Open Database"}, "ground_state": {"method": "r²SCAN+rVV10", "program": "dft", "energy_above_hull_meV_per_atom": 342, "magnetic_order": "none"}, "notes_on_the_results": {"notes": ["Every transition is moved up by 0.91 eV, which makes the least direct gap 4.88 eV, as in HSE06. That is also its band gap.", "The transition across r²SCAN+rVV10's least direct gap, at a point near k = (0.5, 0.47, 0), is weak: its Kane energy 2|p|²/m is 0.47 eV, as a mean over polarisations. Several states lie at each end, and the Kane energy is summed over those at one end. The first transition at that point whose mean Kane energy is 1 eV or more lies 0.19 eV higher.", "Some polarisation reaches 1 per μm at 4.88 eV, and at 5.10 eV all of them do, a spread of 0.22 eV. The first polarisation lies along b and the last at 33° from a, 90° apart.", "Up to 12 eV, the mean ε₂, smoothed by 0.1 eV, has peaks of 5.8 at 5.6 eV, 5.0 at 6.4 eV and 3.2 at 9.6 eV."]}, "run_times": {"this_property": ["HSE06 single point with band energies (56 atoms, 18 k-points, bands at 7 k-points): 18 s on 32 vCPUs (AMD EPYC).", "r²SCAN+rVV10 single point with independent-particle optics (56 atoms, 35 k-points, 251 bands, k·p interpolation between the k-points): 31 s on 16 vCPUs (Intel Xeon).", "r²SCAN+rVV10 single point with independent-particle optics (56 atoms, 35 k-points, 1 k-point for the optics, 89 empty bands): 52 s on 16 vCPUs (Intel Xeon).", "Together these used 32 vCPU-minutes."]}}